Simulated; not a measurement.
{"formula": "CrSbS4", "space_group": "C2/m", "property": "band gap", "method": {"name": "HSE06, without phonons or spin–orbit coupling, but for the values that name the coupling", "program": "dft", "known_error": "In our tests on 44 magnetic insulators of 3d metals, HSE06 missed the measured gap, mostly an edge of absorption, by 0.7 eV on average, and was usually too wide."}, "notes": ["Whether the gap is direct is judged in the zone of the magnetic cell, which is twice as large as the crystal's primitive cell and folds its bands.", "HSE06 can open a false gap in a magnetic chalcogenide, pnictide or intermetallic compound of V, Cr, Fe, Co or Ni that is really a metal, or make a real gap far too wide: in one of our tests three times the measured one.", "That is with the moments along c, and is only an estimate, since a magnet's band edges may be other states in the two methods.", "The remaining notes are on the crystal's structure and ground state.", "r²SCAN+rVV10 can choose the wrong magnetic order, or give one to a crystal that really has none."], "values": {"band_gap_eV": 0.87, "gap_type": "indirect", "least_direct_gap_eV": 1.45, "band_gap_with_spin_orbit_eV": 0.87}, "structure": {"cell": {"a": 11.88, "b": 3.547, "c": 6.092, "beta": 99.84}, "sites": [["Cr", "2a", 0, 0, 0], ["Sb", "2d", 0, 0.5, 0.5], ["S", "4i", 0.1228, 0, 0.3585], ["S", "4i", 0.3854, 0, 0.1198]], "relaxed_in": "r²SCAN+rVV10", "starting_structure": "a calculated one from the Alexandria database"}, "ground_state": {"method": "r²SCAN+rVV10", "program": "dft", "energy_above_hull_meV_per_atom": 19, "band_gap_eV": 0.53, "band_gap_with_spin_orbit_eV": 0.53, "magnetic_order": "antiferromagnetic"}, "notes_on_the_results": {"notes": ["Spin–orbit coupling doesn't change the gap in r²SCAN+rVV10 on this structure, and so is taken not to change HSE06's."]}, "run_times": {"this_property": ["HSE06 single point with band energies, 2 runs (12 atoms, 36 k-points, bands at 4 k-points, spin-polarised): 29 to 34 s each on 16 vCPUs (AMD EPYC).", "PBEsol+U single point, 6 runs (12 atoms, 15 k-points, spin-polarised): 6 to 10 s each on 4 vCPUs (AMD EPYC), summing to 49 s.", "PBEsol+U search for the lowest filling of the orbitals (12 atoms, 15 k-points, spin-polarised, light settings): 4 s on 4 vCPUs (AMD EPYC).", "Together these used 20 vCPU-minutes."]}}